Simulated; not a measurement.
{"formula": "MnIr4Al3", "space_group": "Pmmm", "property": "altermagnetism and spin splitting", "method": {"name": "r²SCAN", "program": "dft", "known_error": "Its classing of a given order agreed with a second analysis for all 137 antiferromagnets in our tests, so it is as sure as the calculated order and structure."}, "notes": ["The values leave out spin–orbit coupling.", "The remaining notes are on the crystal's structure and ground state.", "r²SCAN can give a metal moments that are too large, or that the real one lacks, and can choose the wrong order."], "caution": "The crystal's structure or ground state is in some doubt; see the notes after the results.", "structure": {"cell": {"a": 2.991, "b": 4.259, "c": 8.512}, "sites": [["Mn", "1a", 0, 0, 0], ["Ir", "1f", 0.5, 0.5, 0], ["Ir", "1h", 0.5, 0.5, 0.5], ["Ir", "2s", 0.5, 0, 0.2562], ["Al", "1c", 0, 0, 0.5], ["Al", "2r", 0, 0.5, 0.248]], "relaxed_in": "r²SCAN", "starting_structure": "a calculated one from the Alexandria database"}, "values": {"is_altermagnet": false, "largest_spin_moment_within_a_sphere_μB": 3.79}, "ground_state": {"method": "r²SCAN", "program": "dft", "energy_above_hull_meV_per_atom": 6, "magnetic_order": "antiferromagnetic"}, "notes_on_the_results": {"notes": ["In the calculated order, spins are opposed in half of the Mn–Mn pairs at 2.99 Å and in none at 4.26 Å. The real crystal's pattern can be another.", "It isn't an altermagnet, since a translation takes one spin's atoms to the other's, which makes the two spins' bands the same at every k-point. None of the orders that were searched is one.", "The remaining notes are on the crystal's structure and ground state.", "In its magnetic order, a distortion shifts atoms by up to 0.01 Å, which is averaged out in the structure that is given."]}}